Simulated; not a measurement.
{"formula": "CrSb2", "space_group": "Pnnm", "property": "relaxed structure and ground state", "method": {"name": "B3LYP", "program": "dft", "in_general": "The crystal is relaxed with density functional theory in a plane-wave PAW code, using B3LYP, a hybrid functional that was fitted to molecules, with a fifth of exact exchange, with spin. DFT starts from a learned potential's guess (PET-MAD or PET-OMat) where that lies near the starting structure, and from the starting structure too where the guess goes far. A few collinear magnetic orders are tried wherever a moment survives, and the relaxation keeps the starting symmetry unless such an order lowers it. All this is at 0 K, for perfectly ordered crystals, without zero-point energy, spin–orbit coupling, a Hubbard U or long-range dispersion forces. Here r²SCAN relaxes each crystal first and searches its magnetic orders. B3LYP then relaxes it again on a coarser k-mesh, and its energy is corrected to the usual mesh by the change that r²SCAN shows between the two. In HSE06, where we tested it, that leaves an error of about 2 meV per atom in an insulator, and up to 20 in a metal. Where both functionals give a crystal no moments and a gap of over 0.15 eV, and r²SCAN shows that the coarser mesh displaces its structure, that is corrected in the same way.", "caveats": ["In a magnetic alloy or element, B3LYP has several states of the d orbitals, and one of lower symmetry may lie below this one. In our tests in HSE06 one did in four of eight such metals, by 0.04 to 0.21 eV per atom. Opposed spins can themselves lower the symmetry and reach such a state, so the difference between the two orders may be off by as much."]}, "notes": ["In a magnetic alloy or element, B3LYP has several states of the d orbitals, and one of lower symmetry may lie below this one. In our tests in HSE06 one did in four of eight such metals, by 0.04 to 0.21 eV per atom. Opposed spins can themselves lower the symmetry and reach such a state, so the difference between the two orders may be off by as much.", "B3LYP began from r²SCAN's result, and ran on a coarser k-mesh. Its energy is corrected to the usual mesh by the change that r²SCAN shows between the two, which in a metal leaves it uncertain by 5 to 20 meV per atom."], "caution": "Some of these results are doubtful; see the notes after them.", "values": {"volume_Å3_per_atom": 24.87, "density_g_per_cm3": 6.58, "band_gap_eV": 0.0, "magnetic_order": "antiferromagnetic", "net_spin_moment_μB_per_formula_unit": 0.0, "largest_atomic_spin_moment_μB": 3.37}, "structure": {"cell": {"a": 6.222, "b": 7.095, "c": 3.381}, "sites": [["Cr", "2a", 0, 0, 0], ["Sb", "4g", 0.1729, 0.3666, 0]], "relaxed_in": "B3LYP", "starting_structure": "a measured one from the Crystallography Open Database", "before_relaxation": {"space_group": "Pnnm", "cell": {"a": 6.027, "b": 6.874, "c": 3.272}, "sites": [["Cr", "2a", 0, 0, 0], ["Sb", "4g", 0.1764, 0.3638, 0]]}}, "measured": ["Measured at an unlisted temperature: a = 6.027 Å, b = 6.874 Å and c = 3.272 Å (Acta Chemica Scandinavica A 33, 469, 1979; COD 9012573). The relaxed volume is 10.1% larger. In the measured cell, the relaxed fractional coordinates put every atom within 0.03 Å of its measured place."], "notes_on_the_results": {"notes": ["Relaxed CrSb₂: space group Pnnm, 6 atoms in the primitive cell, 24.87 Å³ per atom, 6.58 g/cm³", "Neighbours: Cr has 6 Sb at 2.81 Å and 2 Cr at 3.38 Å. Sb has 3 Cr at 2.81 Å and 1 Sb at 2.87 Å.", "Elemental Sb couldn't be calculated in B3LYP, so there is no formation energy.", "Magnetism: antiferromagnetic, with no net moment. Spins are opposed in all of the Cr–Cr pairs at 3.38 Å. The spins form alternating (011) layers, 3.1 Å apart. The moments within atomic spheres, whose radii are about 0.4 of each atom's shortest bond and so grow with it, are Cr ±3.37, Sb ±0.07 μB. r²SCAN searched the magnetic orders from 14 collinear starts, and its best with opposed spins was then relaxed in B3LYP, as were parallel spins. In B3LYP it lies 18.8 meV per Cr below them, give or take 60 on these k-meshes, which is too little to rank them. In r²SCAN itself, the best order with opposed spins lies 71 meV per Cr below parallel spins.", "This order shifts atoms by up to 0.02 Å, which is averaged out in the structure above.", "r²SCAN had relaxed the crystal to 23.43 Å³ per atom.", "Band gap (B3LYP): none, so it is a metal. The run keeps the crystal's symmetry, so it would miss a gap that needs orbitals or charges to order."]}, "run_times": {"this_calculation": ["r²SCAN single point, 19 runs (spin-polarised): from 6 s (6 atoms, 60 k-points) to 31 s (6 atoms, 600 k-points) on 4 vCPUs (AMD EPYC), summing to 5.8 min.", "r²SCAN single point, 13 runs (spin-polarised): from 7 s (12 atoms, 120 k-points, light settings) to 1.9 min (24 atoms, 160 k-points) on 16 vCPUs, summing to 5.7 min.", "r²SCAN relaxation, 5 runs (spin-polarised): from 13 s (12 atoms, 128 k-points, 6 steps) to 1.9 min (24 atoms, 81 k-points, 7 steps) on 16 vCPUs, summing to 4.0 min.", "B3LYP single point, 4 runs (spin-polarised): from 2.5 min (6 atoms, 96 k-points) to 10 min (12 atoms, 48 k-points) on 16 vCPUs, summing to 26 min.", "B3LYP relaxation, 2 runs (spin-polarised): 8.9 min (6 atoms, 96 k-points, 6 steps) and 28 min (12 atoms, 48 k-points, 7 steps) on 16 vCPUs (AMD EPYC).", "Together these used 20 vCPU-hours."]}}